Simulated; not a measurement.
{"formula": "SbAs", "space_group": "R3m", "property": "relaxed structure and ground state", "method": {"name": "vdW-DF-cx", "program": "VASP 6.6.1", "in_general": "The crystal is relaxed with density functional theory in VASP, a plane-wave PAW code, using vdW-DF-cx, a nonlocal van der Waals functional, with spin. DFT starts from a learned potential's guess (PET-MAD or PET-OMat) where that lies near the starting structure, and from the starting structure too where the guess goes far. A few collinear magnetic orders are tried wherever a moment survives, and the relaxation keeps the starting symmetry unless such an order lowers it. All this is at 0 K, for perfectly ordered crystals, without zero-point energy, spin–orbit coupling or a Hubbard U. VASP gives the energies, forces and stresses, and our own optimiser moves the atoms and the cell, with the stress corrected for the finite cutoff.", "caveats": ["SbAs is usually described with Sb and As sharing the one site of arsenic's structure. This is an ordered model of it, in R3m."]}, "values": {"volume_Å3_per_atom": 25.36, "density_g_per_cm3": 6.44, "formation_energy_eV_per_atom": -0.011, "band_gap_eV": 0.0, "magnetic_order": "none"}, "structure": {"cell": {"a": 4.064, "c": 10.642}, "sites": [["Sb", "3a", 0, 0, 0.232], ["As", "3a", 0, 0, 0.7657]], "relaxed_in": "vdW-DF-cx", "starting_structure": "a guess, made by ordering Sb and As on the sites of arsenic's structure, in the cell of an entry of the Crystallography Open Database", "before_relaxation": {"space_group": "R3m", "cell": {"a": 4.025, "c": 10.837}, "sites": [["Sb", "3a", 0, 0, 0.232], ["As", "3a", 0, 0, 0.768]]}}, "notes_on_the_results": {"notes": ["Relaxed SbAs: space group R3m, 2 atoms in the primitive cell, 25.36 Å³ per atom, 6.44 g/cm³", "Neighbours: Sb has 6 As (3 at 2.74 and 3 at 3.17 Å). As has 6 Sb (3 at 2.74 and 3 at 3.17 Å).", "The strongest bonds, judged by their lengths, form layers, but the longer bonds between those, of which the shortest is Sb–As at 3.17 Å, add up to enough for the network to count as three-dimensional. They wouldn't if all were about 0.1 Å longer, so calling it three-dimensional says little about how firmly the layers hold.", "Formation energy: −0.011 eV per atom, from rhombohedral Sb (space group R-3m) and grey As (space group R-3m).", "Magnetism: no moments survive from a start with parallel spins.", "Band gap (vdW-DF-cx): none, as the valence and conduction bands overlap, by at least 0.46 eV. The density of states at the Fermi level, averaged over about 0.1 eV, is 0.10 per eV per atom."]}, "run_times": {"this_calculation": ["The learned potential PET-MAD, first guess at the structure, which DFT may not use (2 atoms): 29 s on 4 vCPUs (AMD EPYC).", "VASP, vdW-DF-cx single point (2 atoms, 108 k-points, spin-polarised, light settings): 15 s on 16 vCPUs (AMD EPYC).", "The learned potential PET-OMat, finite-difference Hessian to precondition DFT's relaxation, 3 runs (2 atoms): 7 to 8 s each on 4 vCPUs (Intel Xeon), summing to 22 s.", "VASP, vdW-DF-cx relaxation, 3 runs (2 atoms): from 82 s (1,024 k-points, 4 steps) to 2.0 min (13×13×13 k-mesh, 3 steps) on 16 vCPUs, summing to 5.0 min.", "VASP, vdW-DF-cx single point with band energies (2 atoms, 1,024 k-points, bands at 1,094 k-points): 95 s on 16 vCPUs (AMD EPYC).", "Together these used 1.9 vCPU-hours."]}}